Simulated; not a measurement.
{"formula": "ZrTa3Co2", "space_group": "Fmm2", "property": "relaxed structure and formation energy", "method": {"name": "r²SCAN", "program": "dft", "known_error": "On alloys and other crystals with few anions or none in our tests, it missed measured formation enthalpies by 0.05 eV per atom and volumes by 1.5% on average. Its competing phases and elements may have used any of our builds. Put on one zero, their energies agreed within 0.13 meV per atom in nine of ten, but about one magnetic run in fifty ended in another state."}, "notes": ["A learned potential took the relaxation's first steps, and DFT finished it. No distortion of lower symmetry was looked for, except any that an order of spins or orbitals brings, so the crystal may be unstable against one.", "The values with spin–orbit coupling rest on a further run, with no atom moved. All the others leave it out.", "The hull is built from a list of measured and predicted phases of these elements, in the same method. Most of those were relaxed by a learned potential and then loosely by DFT, which in a few left the potential's cell as it was.", "In our tests the cohesive energies of 22 transition metals missed by 0.4 eV per atom on average, and a compound carries its elements' errors in proportion.", "The states at the Fermi level are averaged over about 0.1 eV.", "A label such as Ta1 counts that element's sites, in the structure's order.", "The formation energy is relative to ω-Zr (lower in r²SCAN than its usual form), bcc Ta and ferromagnetic fcc Co (lower in r²SCAN than its usual form).", "Our list of phases has no other structure of this formula, so none was compared.", "r²SCAN puts the magnetic metals Cr, Fe and Co too low in energy beside many of their compounds, so one that has been made can seem unstable, most of all where that element is among its competing phases. In our tests, the formation energies of CoSb, Co₂P, Zr₂Co, HfCo₂, FeGe, FeSi and Cr₃Si lay about 0.1 to 0.2 eV per atom above measured ones, but those of Pt's alloys with Cr or Fe (CrPt₃, FePt, FePt₃ and Fe₃Pt) lay about as far below."], "values": {"formation_energy_eV_per_atom": -0.133, "energy_above_hull_meV_per_atom": 64, "cohesive_energy_eV_per_atom": 6.64, "band_gap_eV": 0.0, "states_at_fermi_level_per_eV_per_atom": 0.87, "unenhanced_sommerfeld_coefficient_mJ_per_K2_per_mol_of_atoms": 2.04, "density_g_per_cm3": 13.1, "volume_Å3_per_atom": 15.89, "magnetic_order": "none", "formation_energy_with_spin_orbit_eV_per_atom": -0.143, "band_gap_with_spin_orbit_eV": 0.0, "states_at_fermi_level_with_spin_orbit_per_eV_per_atom": 0.89, "dimensions_of_bonding": 3, "is_polar": true, "nearest_neighbours_Å": {"Co–Co": 2.54, "Ta–Co": 2.59, "Zr–Co": 2.66}, "neighbours": {"Zr": "4 Co at 2.66 Å and 11 Ta at 2.80 to 3.27 Å", "Ta1": "4 Co at 2.63 Å, 3 Zr (1 at 2.80 and 2 at 2.94 Å) and 8 Ta (2 at 3.17, 4 at 3.25 and 2 at 3.30 Å)", "Ta2": "4 Co (2 at 2.59 and 2 at 2.62 Å), 7 Ta at 2.84 to 3.30 Å and 4 Zr (2 at 3.21, 1 at 3.23 and 1 at 3.27 Å)", "Co": "2 Co at 2.54 Å, 6 Ta (2 at 2.59, 2 at 2.62 and 2 at 2.63 Å) and 2 Zr at 2.66 Å"}, "lowest_mixture_of_other_formulas": [{"formula": "Ta2Co", "space_group": "I4/mcm", "share_of_atoms": 0.5, "formation_energy_eV_per_atom": -0.18, "structure_is_from": "the Materials Project"}, {"formula": "ZrCo", "space_group": "Pm-3m", "share_of_atoms": 0.333, "formation_energy_eV_per_atom": -0.318, "structure_is_from": "the Materials Project"}, {"formula": "Ta", "space_group": "P-42_1m", "share_of_atoms": 0.167, "formation_energy_eV_per_atom": -0.01, "lies_below_the_elements_reference": true, "structure_is_from": "the Materials Project"}], "energy_above_that_mixture_meV_per_atom": 64}, "structure": {"cell": {"a": 5.081, "b": 8.789, "c": 8.538}, "sites": [["Zr", "4a", 0, 0, 0], ["Ta", "4a", 0, 0, 0.3278], ["Ta", "8c", 0, 0.1616, 0.6597], ["Co", "8b", 0.25, 0.25, 0.4079]], "relaxed_in": "r²SCAN", "before_relaxation": {"source": "a calculated one from the Open Quantum Materials Database", "space_group": "Fmm2", "cell": {"a": 5.086, "b": 8.8, "c": 8.66}, "sites": [["Zr", "4a", 0, 0, 0], ["Ta", "4a", 0, 0, 0.3265], ["Ta", "8c", 0, 0.1619, 0.6618], ["Co", "8b", 0.25, 0.25, 0.4096]]}}, "notes_on_the_results": {"notes": ["No lower state came from starting with parallel or opposed spins."]}, "run_times": {"relaxation_and_ground_state": ["The learned potential PET-OMat, first guess at the structure, which DFT may not use (6 atoms): 8 s on 4 vCPUs (Intel Xeon).", "r²SCAN single point, 12 runs: from 7 s (6 atoms, 7×7×7 k-mesh, light settings) to 46 s (12 atoms, 180 k-points, spin-polarised, light settings) on 4 vCPUs (AMD EPYC), summing to 4.8 min.", "r²SCAN relaxation (6 atoms, 360 k-points, 6 steps): 25 s on 4 vCPUs (AMD EPYC).", "r²SCAN single point with band energies (6 atoms, 8×8×8 k-mesh, bands at 367 k-points): 12 s on 16 vCPUs (AMD EPYC).", "r²SCAN single point with density of states (6 atoms, 6×6×6 k-mesh, 12×12×12 k-mesh for the density of states): 21 s on 4 vCPUs (AMD EPYC).", "r²SCAN+SOC single point with density of states (6 atoms, 6×6×6 k-mesh, 12×12×12 k-mesh for the density of states): 22 s on 16 vCPUs (AMD EPYC).", "Together these used 32 vCPU-minutes."]}}